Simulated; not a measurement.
{"molecule": "SeCl(NHtBu)", "what": "The cross section and rate for the ionisation of (tert-butylamido)chloroselenium by electrons, with its polarisability, in the gas", "formula": "C4H10ClNSe", "ligands": {"NHtBu": "tert-butylamido"}, "about": "Each species is calculated as one molecule in vacuum, in its lowest form found. Molecules are chosen to fill series, and some have never been made.", "series": ["The ions of MCl(NHtBu), in the gas", "The ions of Se(NHtBu)X, in the gas", "The ions of SeClX, in the gas"], "method": {"structure": "The lowest form found of the neutral, a singlet, from starts that the learned potential OrbMol-v2 proposed. It was relaxed in ωB97X-D3(BJ), in PySCF.", "cross_section": "The binary-encounter-Bethe (BEB) model of Kim and Rudd (Phys. Rev. A 50, 3954), a formula with no fitted constant, on the binding and kinetic energies of Hartree–Fock orbitals from PySCF 2.15.1. Those are in def2-TZVP. The level with the largest share (94%) of the orbital that ωB97X-D3(BJ)'s ion lacks is moved to ωB97M-V's vertical ionisation energy, as is any that lies above that, and the others keep Hartree–Fock's energies, which are often too deep. The rates depend strongly on those levels, so they're rougher than the peak. It's the total over all the ions that a collision gives, but leaves out excitation followed by autoionisation. Orbitals of like energies are listed together. Atoms beyond Ne have that basis uncontracted, and SBKJC core potentials, after Huo and Kim (Chem. Phys. Lett. 319, 576). Ionisation from those cores is left out.", "on_G₀W₀'s_levels": "The same sum, on ωB97X-D3(BJ)'s orbitals in that basis, with their binding energies from PySCF's G₀W₀ (density-fitted, by analytic continuation), and with no level moved. Each estimates a band of the photoelectron spectrum, without spin–orbit coupling, though beyond about 20 eV a real band often breaks up into satellites. Levels that DFT puts deeper than 40 eV only keep DFT's energies, and are marked so. A level's make-up is Löwdin's, in the free atoms' orbitals.", "dipole_and_polarisability": "ωB97M-V without its VV10 term, in PySCF, with all electrons in x2c-TZVPPall and diffuse functions. The polarisability is the electronic part alone, from the dipole in small static fields."}, "checks_against_measurements": ["On 13 measured peak cross sections of main-group molecules (etchants, CO2 and halides of Si, Ga, Ge and Sn), BEB on Hartree–Fock's levels is off by a mean of 1.54 Å² (20.6%), and it misses the limits that were set beforehand (20% in values, 50% in their differences, and 85% of those with the right sign). Its mean signed error is -9.8%, and its largest is 3.71 Å². Its differences between related molecules are 38% off, and 10 of the 11 that are clearly not zero have the right sign. On those 13, BEB on G₀W₀'s levels is off by 22.7%, and misses the limits too. On 7 more (alcohols, oxides of nitrogen and C2H2), which are too few to judge, the two are off by 12.5% and 20.6%, or 16.1% and 19.5% with a rough value for SiMe4.", "The rates, and the cross sections away from the peak, aren't checked.", "On 240 measured photoelectron bands up to 20 eV, of 50 small closed-shell molecules with no metal (matched in order), G₀W₀ is off by a mean of 0.24 eV (1.6%) and at most 1.0 eV, which passes the limit of 3% that was set beforehand. On 58 measured first bands of closed shells, many with heavy atoms, G₀W₀ is off by a mean of 0.15 eV (1.3%) and at most 0.5 eV, which passes the limit of 3% that was set beforehand. Radicals' aren't checked.", "On 16 measured polarisabilities (of hydrides, halides, three metallocenes and OsO4), ωB97M-V is off by a mean of 0.31 Å³ (3.6%), which passes the limit of 6% that was set beforehand, as do its trends. It had no case like this one, so this counts as unchecked."], "vertical_ionisation_energy_eV": {"ωB97M-V": 8.68, "PBE0-D3(BJ)": 8.51, "r²SCAN-D4": 8.39, "B2GP-PLYP-D3(BJ)": 8.59, "CCSD(T)": 8.69}, "Hartree–Fock_orbitals_[binding_eV,kinetic_eV,electrons]": [[9.2, 20.9, 2, "moved to the ionisation energy"], [10.8, 40.8, 2], [11.8, 27.3, 2], [12.8, 24.2, 2], [13.2, 28.0, 2], [13.2, 31.6, 2], [13.8, 28.6, 2], [14.2, 28.3, 2], [14.4, 32.0, 2], [14.7, 28.4, 2], [15.3, 26.4, 2], [15.9, 27.3, 2], [17.0, 27.1, 4], [18.1, 30.4, 2], [20.8, 36.1, 2], [23.8, 24.4, 2], [25.7, 34.3, 4], [28.7, 32.2, 2], [29.7, 19.5, 2], [33.5, 42.0, 2], [305.8, 435.9, 8], [424.3, 601.9, 2]], "BEB_cross_section_Å²": {"10 eV": 0.317, "12 eV": 0.915, "15 eV": 2.68, "20 eV": 7.0, "30 eV": 13.2, "50 eV": 18.4, "70 eV": 19.5, "100 eV": 18.8, "200 eV": 14.8, "500 eV": 8.55, "1000 eV": 5.16}, "its_peak": {"eV": 72, "Å²": 19.5}, "BEB_rate_coefficient_for_Maxwellian_electrons_m³_per_s": {"kT = 2 eV": {"value": 5.4e-16, "with_the_methods'_highest_and_lowest_ionisation_energies": [5.4e-16, 6.2e-16]}, "kT = 3 eV": {"value": 4e-15, "with_the_methods'_highest_and_lowest_ionisation_energies": [4e-15, 4.4e-15]}, "kT = 5 eV": {"value": 2.6e-14, "with_the_methods'_highest_and_lowest_ionisation_energies": [2.6e-14, 2.7e-14]}, "kT = 10 eV": {"value": 1.3e-13, "with_the_methods'_highest_and_lowest_ionisation_energies": [1.3e-13, 1.4e-13]}}, "on_G₀W₀'s_levels": {"G₀W₀_levels_[binding_eV,kinetic_eV,electrons,make-up]": [[8.8, 21.5, 2, "73% Se 4p, 22% Cl 3p"], [9.8, 42.1, 2, "59% N 2p, 21% Cl 3p"], [11.1, 27.8, 2, "71% Cl 3p"], [11.8, 23.7, 2, "68% Cl 3p"], [12.3, 31.7, 4, "55% C 2p"], [13.0, 27.7, 2, "29% C 2p, 21% Se 4p"], [13.4, 28.7, 2, "54% C 2p, 39% H 1s"], [13.5, 32.5, 2, "43% C 2p, 26% H 1s"], [13.9, 28.6, 2, "51% C 2p, 34% H 1s"], [14.3, 26.5, 2, "50% C 2p, 28% H 1s"], [14.9, 27.6, 2, "49% C 2p, 25% H 1s"], [15.8, 27.8, 4, "50% C 2p"], [16.6, 31.0, 2, "44% C 2p, 20% H 1s"], [18.8, 37.2, 2, "27% N 2p, 26% H 1s"], [21.1, 26.6, 2, "38% Se 4s"], [22.7, 34.7, 4, "44% C 2s, 30% H 1s"], [24.7, 32.5, 2, "29% Cl 3s, 28% C 2s"], [25.4, 20.0, 2, "46% Cl 3s"], [28.6, 41.5, 2, "43% N 2s"], [279.9, 435.5, 8, "99% C 1s", "DFT's"], [393.1, 601.4, 2, "100% N 1s", "DFT's"]], "BEB_cross_section_Å²": {"10 eV": 0.302, "12 eV": 1.12, "15 eV": 3.58, "20 eV": 8.61, "30 eV": 15.6, "50 eV": 21.0, "70 eV": 21.9, "100 eV": 21.0, "200 eV": 16.3, "500 eV": 9.39, "1000 eV": 5.64}, "its_peak": {"eV": 70, "Å²": 21.9}, "BEB_rate_coefficient_for_Maxwellian_electrons_m³_per_s": {"kT = 2 eV": 6.6e-16, "kT = 3 eV": 5e-15, "kT = 5 eV": 3.1e-14, "kT = 10 eV": 1.6e-13}, "agreement": "Its first level, at 8.77 eV, is 1% above ωB97M-V's vertical ionisation energy. Its peak is 13% above that on Hartree–Fock's levels, and its rate at kT = 3 eV is 24% above theirs."}, "in_ωB97M-V": {"dipole_moment_D": 2.93, "mean_polarisability_Å³": 15.4}, "atoms_in_ωB97X-D3(BJ)_Å": "Se 0.000 0.000 0.000; Cl 0.773 -1.912 -0.797; C 1.192 2.283 -1.896; C 0.017 1.498 -2.475; C -0.982 2.456 -3.136; C 0.513 0.464 -3.494; N -0.728 0.838 -1.377; H 1.689 2.849 -2.699; H 1.936 1.614 -1.440; H 0.847 2.993 -1.128; H -1.856 1.906 -3.524; H -0.512 2.976 -3.984; H -1.338 3.207 -2.414; H 1.233 -0.227 -3.033; H -0.326 -0.132 -3.888; H 1.004 0.966 -4.343; H -1.612 0.446 -1.672", "run_times": ["ωB97X-D3(BJ) relaxations of a neutral species, with its vibrations, and its single points in four functionals and with spin–orbit coupling, and its ions at that structure, its Hartree–Fock orbitals and its dipole in small fields, in PySCF (17 atoms): 842 s on 8 vCPUs (AMD EPYC).", "ωB97X-D3(BJ) single points of a neutral and its cation, with the neutral's Hartree–Fock orbitals and G0W0 levels, in PySCF (17 atoms): 142 s on 8 vCPUs (AMD EPYC)."]}